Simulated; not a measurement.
{"material": "amorphous Si₄O₅N₂", "defect": "Fe in place of Si", "method": "These results are calculated by density functional theory, in the hybrid HSE06 unless a key names another functional. The film is modelled by 6 periodic cells, with no surface, which were chosen from 32 for a low energy, a wide gap and few dangling bonds. First learned NEP potentials quenched them from the melt at about 4 K/ps and a chosen density, with springs against gas molecules, and the learned PET-MAD-S 1.6 annealed those. r²SCAN then aged each by keeping whichever of over 100 local disturbances lowered it, and r²SCAN+rVV10 relaxed it to zero stress. Plain r²SCAN then relaxed its atoms once more. Each site is a random Si atom of a cell. The film only relaxes about the defect, and isn't melted or annealed with it, so an impurity that was there during growth may be bonded otherwise. Our plane-wave PAW DFT code relaxed each charge at fixed volume and spin, first in r²SCAN (500 eV) from distorted starts and from the neighbouring charges' structures, and then in HSE06 (450 eV) from the best of those, at the k-point (¼, ¼, ¼), with Γ too for the band edges. Spin–orbit coupling and zero-point motion are left out. Charged cells have Kumagai and Oba's correction, and vertical levels that of Gake et al., both in our own code, with the film's dielectric constants from perturbation theory in r²SCAN, at Γ in one to three of its cells.", "known_error": "In our tests, mostly on vacancies, H and main-group guests in oxides and nitrides, a site's thermodynamic level in HSE06 moved by 0.05 eV in VASP at the same structures (root mean square), by 0.2 in a cell four times as large, and by 0.2 with 60% more starts, which moved a mean of six sites by 0.1. Most hardly moved, and a few by 1 eV or more. Those starts moved HSE06's vertical levels by 0.4 eV, and formation energies in both HSE06 and r²SCAN by 0.2, apart from two sites in Si₃N₄. Where we compared them, HSE06's gaps of such cells lay from about 1.5 eV under measured ones (SiO₂ and AlN) to about 1 over (Nb₂O₅), so whether a level near an edge is in a real film's gap isn't settled.", "check_against_measurements": "We found no measured level of an identified defect in an amorphous nitride. In HSE06, eleven vertical levels in amorphous oxides were 0.9 eV from measured absorption, photoemission and detrapping energies (root mean square), which misses our bar of 0.6, though an absorption also has the attraction that these leave out. The error in a change was 1.2 eV, against 2.1 for predicting none. HSE06's thermodynamic levels in two silicate glasses failed against redox potentials in melts: under 80% of pairs were in order, and changes were worse than predicting none. A melt compensates each charge and these cells don't, and the errors follow the defect's charge, by about 1 eV for each unit.", "warnings": ["Some of these results are doubtful; see the notes after them."], "definitions": "A level is the Fermi level at which two relaxed charges are equal in energy, whatever barrier lies between them. A vertical level keeps the atoms of its first charge, and has no attraction between electron and hole. Each method's edges are its own highest filled and lowest empty levels of the same cell with nothing added. They can be tail states, and they and the film's own traps can lie on the miscoordinated atoms that a fast quench leaves. U is the level at which a charge gains an electron less that at which it loses one. It is given only at sites where every carrier is on or beside the defect, and the spin on the Fe changes in both steps with no bond between anions made or broken, so its mean needn't be the difference of the mean levels. A carrier counts as spread if under about half of it lies in a sphere of 15 atoms' volume. So small a cell can't hold a shallow, hydrogen-like state. A state with no unpaired electron is spin-restricted. Each method has its own state of each charge, which is the lowest that it found, except that one with a spread carrier has to be 0.7 eV lower to count, and one with a carrier trapped elsewhere 0.5 eV. Charges that weren't tried can be lower, as the film itself can trap further carriers. A bond is any contact within 0.45 Å of the covalent radii's sum that no third atom bridges at over 80°. Formation energies have the Fermi level at the method's own valence edge, and exchange atoms with bcc Fe and Si. They leave out what the glass itself gained, where undoing the defect shows a gain. If the Fe held all the change, its formal valence would be the charge plus 4. An atom's spin or share is that in its Voronoi cell.", "charges_tried": ["+1", "0", "−1", "−2"], "charges_left_out_as_too_large_for_the_cell": ["−3"], "site": "2 of 6", "place_angstrom": [6.72, 4.99, 1.93], "bonds_of_the_Si_that_was_there_in_r2scan": "O at 1.60, O at 1.61, O at 1.61, O at 1.62 Å", "the_host_cells_atoms_by_number_of_bonds_in_r2scan": {"N": {"3": 20}, "O": {"2": 50}, "Si": {"4": 40}}, "structure_before_relaxing_made_from_the_r2scan_host": {"lattice_angstrom": [[11.634, -0.256, 0.171], [-0.246, 10.845, -0.217], [0.17, -0.221, 11.274]], "positions_angstrom": {"N1": [8.32, 10.47, 7.7], "N2": [6.98, 2.44, 10.48], "N3": [9.08, 9.71, 2.35], "N4": [3.96, 1.21, 9.97], "N5": [8.33, 8.08, 0.65], "N6": [2.62, 1.89, 1.25], "N7": [1.81, 10.09, 5.14], "N8": [1.41, 1.36, 3.61], "N9": [5.89, -0.08, 9.21], "N10": [10.74, 10.32, 4.77], "N11": [5.42, 3.19, 5.36], "N12": [10.48, 3.26, 8.0], "N13": [1.07, 9.55, 2.85], "N14": [8.21, -0.28, 4.99], "N15": [11.22, 9.08, 0.45], "N16": [10.86, 7.43, 2.22], "N17": [5.6, 4.95, 9.58], "N18": [10.18, 1.37, 3.58], "N19": [5.34, 3.08, 8.09], "N20": [-0.11, 7.8, 4.72], "O21": [5.24, 10.31, 4.9], "O22": [11.15, 0.43, 7.83], "O23": [4.52, 2.61, 2.85], "O24": [7.87, 3.74, 8.15], "O25": [1.38, 0.36, 10.49], "O26": [5.9, 7.86, 4.61], "O27": [11.75, 2.07, 5.91], "O28": [9.12, 4.36, 5.88], "O29": [1.71, 5.86, 5.17], "O30": [5.25, 1.02, 0.85], "O31": [6.88, 5.55, 5.53], "O32": [10.81, 0.75, 0.96], "O33": [8.95, 2.41, 1.3], "O34": [11.31, 6.09, 7.1], "O35": [4.63, 5.37, 6.89], "O36": [10.32, 8.5, 7.99], "O37": [0.43, 4.8, 9.52], "O38": [9.09, 1.88, 6.39], "O39": [10.16, 10.27, 9.82], "O40": [7.41, 8.49, 9.22], "O41": [11.44, 5.17, 3.67], "O42": [3.54, 6.33, 0.11], "O43": [1.93, 2.99, 10.53], "O44": [6.6, 1.35, 3.65], "O45": [4.68, 5.6, 4.21], "O46": [3.8, 8.44, 5.98], "O47": [1.3, 2.67, 8.06], "O48": [5.39, 4.92, 1.01], "O49": [9.62, 3.59, 10.44], "O50": [6.78, 3.88, 3.09], "O51": [9.83, 5.87, 9.06], "O52": [6.67, 6.44, 2.63], "O53": [2.02, 3.88, 3.31], "O54": [6.73, 1.18, 6.71], "O55": [2.93, 9.96, 7.92], "O56": [6.09, 7.11, 11.06], "O57": [4.26, 7.54, 2.4], "O58": [2.06, 6.27, 2.49], "O59": [3.76, 0.11, 2.95], "O60": [8.78, 6.82, 6.79], "O61": [7.9, 4.72, 0.89], "O62": [6.95, 9.66, 11.48], "O63": [6.14, 9.01, 7.02], "O64": [4.24, 1.04, 7.07], "O65": [9.13, 6.36, 4.19], "O66": [6.45, 9.67, 2.68], "O67": [0.09, 3.08, 1.82], "O68": [2.95, 4.62, 8.71], "O69": [2.01, 8.18, 0.84], "O70": [1.51, 8.06, 6.86], "Si71": [2.51, 9.27, 6.49], "Si72": [5.29, 8.89, 5.67], "Si73": [1.54, 2.6, 2.43], "Si74": [11.56, 1.11, 4.63], "Si75": [6.72, -0.16, 4.16], "Si76": [0.34, 9.4, 4.43], "Si77": [10.49, 4.37, 9.31], "Si78": [3.0, 7.06, 1.46], "Si79": [7.26, 8.17, 10.78], "Si80": [9.61, -0.23, 3.99], "Si81": [10.37, 1.9, 1.97], "Si82": [0.77, 6.97, 5.93], "Si83": [4.51, 4.57, 8.3], "Si84": [0.61, 8.67, 1.5], "Si85": [8.27, 3.31, 0.14], "Si86": [5.83, 2.75, 3.75], "Si87": [5.39, 4.93, 5.53], "Si88": [8.46, 5.8, 5.57], "Si89": [2.5, 1.51, 10.84], "Si90": [2.34, -0.09, 3.72], "Si91": [1.65, 3.8, 9.18], "Si92": [5.25, 5.72, 11.05], "Si93": [8.2, 0.55, 6.51], "Si94": [1.43, 5.33, 3.64], "Si95": [11.58, -0.48, 11.16], "Si96": [4.25, 0.28, 8.54], "Si97": [6.59, 3.53, 9.15], "Si98": [11.54, 2.0, 7.51], "Si99": [5.68, 1.1, 10.53], "Si100": [7.59, 9.44, 1.58], "Si101": [9.94, 10.1, 8.23], "Si102": [10.06, 6.89, 7.78], "Si103": [6.86, 9.72, 8.29], "Si104": [9.06, 3.33, 7.1], "Si105": [5.33, 6.9, 3.45], "Si106": [5.42, 2.12, 6.72], "Si107": [4.08, 1.36, 1.93], "Si108": [10.67, 6.61, 3.7], "Si109": [9.84, 8.48, 1.32], "Fe110": [6.72, 4.99, 1.93]}}, "gap_in_hse06_ev": 5.33, "gap_in_r2scan_ev": 4.35, "levels": [{"charges": "+1/0", "above_valence_edge_in_hse06_ev": 0.29, "below_conduction_edge_in_hse06_ev": 5.03, "above_valence_edge_in_r2scan_ev": -0.55, "notes_on_hse06": ["Here a carrier lies mainly on the film's atoms beyond the defect's first neighbours at charge +1, in a trap that the film has anyway or that the defect made."]}, {"charges": "0/−1", "above_valence_edge_in_hse06_ev": 0.51, "below_conduction_edge_in_hse06_ev": 4.82, "above_valence_edge_in_r2scan_ev": 0.41}, {"charges": "−1/−2", "above_valence_edge_in_hse06_ev": 3.85, "below_conduction_edge_in_hse06_ev": 1.48, "above_valence_edge_in_r2scan_ev": 3.49}], "vertical_levels": [{"from_charge": "0", "to_charge": "−1", "above_valence_edge_in_hse06_ev": 2.17, "below_conduction_edge_in_hse06_ev": 3.16}, {"from_charge": "−1", "to_charge": "−2", "above_valence_edge_in_hse06_ev": 5.03, "below_conduction_edge_in_hse06_ev": 0.3}, {"from_charge": "−2", "to_charge": "−1", "above_valence_edge_in_hse06_ev": 2.68, "below_conduction_edge_in_hse06_ev": 2.64}], "u_by_charge_in_hse06_ev": {"−1": 3.34}, "states_in_hse06": [{"charge": "+1", "unpaired_electrons": 3, "carriers": "some trapped elsewhere in the film", "lowest_of_the_charges_tried_at_fermi_levels": "below 0.29 eV", "formation_energy_in_r2scan_ev": 6.66, "correction_included_in_hse06_ev": 0.61, "bonds_of_the_added_Fe": "O at 1.79, O at 1.82, O at 1.82, O at 2.09 Å", "atoms_with_most_spin": [{"atom": "Fe110", "spin": 4.2}, {"atom": "N5", "spin": -0.81, "from_the_added_atom_angstrom": 3.4, "bonds": "Si at 1.70, Si at 1.71 Å"}, {"atom": "N13", "spin": -0.54, "from_the_added_atom_angstrom": 7.1, "bonds": "Si at 1.74, Si at 1.74, Si at 1.79 Å"}, {"atom": "N8", "spin": -0.24, "from_the_added_atom_angstrom": 7.2, "bonds": "Si at 1.72, Si at 1.73, Si at 1.74 Å"}], "other_minima": [{"uncorrected_energy_over_this_in_hse06_ev": 0.0, "unpaired_electrons": 5}, {"uncorrected_energy_over_this_in_hse06_ev": 0.49, "unpaired_electrons": 3}, {"uncorrected_energy_over_this_in_hse06_ev": 0.49, "unpaired_electrons": 5}], "unpaired_electrons_tried_in_either_method": [1, 3, 5], "starts": {"HSE06": 6, "r²SCAN": 16}, "largest_force_ev_per_angstrom": 0.025, "relaxed_positions_of_atoms_that_moved_over_0.15_angstrom": {"N3": [8.84, 9.25, 2.53], "N5": [8.67, 7.75, 0.33], "N8": [1.29, 1.27, 3.57], "N15": [11.2, 9.25, 0.66], "N18": [10.08, 1.13, 3.46], "O21": [5.17, 10.41, 5.08], "O23": [4.69, 2.74, 2.75], "O26": [5.81, 7.96, 4.73], "O32": [10.51, 0.83, 0.77], "O33": [8.86, 2.58, 1.38], "O39": [10.26, 10.14, 9.76], "O40": [7.49, 8.65, 9.33], "O44": [6.63, 1.45, 3.77], "O45": [4.84, 5.7, 4.12], "O46": [3.78, 8.5, 6.12], "O48": [5.36, 5.15, 1.19], "O49": [9.71, 3.4, 10.36], "O50": [7.0, 4.01, 3.27], "O52": [6.7, 7.27, 2.52], "O56": [6.22, 6.98, 10.9], "O57": [4.14, 7.67, 2.47], "O58": [2.12, 6.12, 2.43], "O59": [3.78, 0.29, 3.09], "O61": [7.92, 4.85, 0.47], "O62": [7.12, 9.13, 11.87], "O66": [6.18, 9.81, 2.85], "Si72": [5.26, 8.98, 5.82], "Si74": [11.41, 1.01, 4.58], "Si75": [6.62, -0.04, 4.3], "Si79": [7.42, 7.99, 10.77], "Si80": [9.48, -0.44, 3.99], "Si81": [10.22, 1.89, 1.93], "Si86": [5.95, 2.9, 3.75], "Si100": [7.21, 8.86, 2.12], "Si105": [5.28, 7.13, 3.47], "Fe110": [7.01, 5.27, 1.96]}}, {"charge": "0", "unpaired_electrons": 4, "carriers": "on or beside the defect", "lowest_of_the_charges_tried_at_fermi_levels": "above 0.29 eV and below 0.51 eV", "formation_energy_in_r2scan_ev": 6.11, "bonds_of_the_added_Fe": "O at 1.72, O at 1.73, O at 1.73, O at 1.80 Å", "atoms_with_most_spin": [{"atom": "Fe110", "spin": 3.43}, {"atom": "O50", "spin": 0.21, "from_the_added_atom_angstrom": 1.8, "bonds": "Si at 1.60, Fe at 1.80 Å"}, {"atom": "O52", "spin": 0.11, "from_the_added_atom_angstrom": 1.7, "bonds": "Si at 1.62, Fe at 1.73 Å"}], "other_minima": [{"uncorrected_energy_over_this_in_hse06_ev": -0.48, "unpaired_electrons": 6, "carriers": "some trapped elsewhere in the film"}], "unpaired_electrons_tried_in_either_method": [0, 2, 4, 6], "starts": {"HSE06": 2, "r²SCAN": 21}, "largest_force_ev_per_angstrom": 0.04, "relaxed_positions_of_atoms_that_moved_over_0.15_angstrom": {"O23": [4.68, 2.71, 2.79], "O26": [5.75, 7.86, 4.68], "O46": [3.77, 8.54, 6.13], "O48": [5.47, 5.06, 1.0], "O49": [9.69, 3.45, 10.36], "O50": [7.03, 3.88, 3.25], "O52": [6.62, 6.62, 2.74], "O55": [2.82, 10.07, 7.96], "O61": [7.96, 4.64, 0.65], "Si85": [8.3, 3.18, 0.03], "Fe110": [6.92, 5.11, 1.94]}}, {"charge": "−1", "unpaired_electrons": 5, "carriers": "on or beside the defect", "lowest_of_the_charges_tried_at_fermi_levels": "above 0.51 eV and below 3.85 eV", "formation_energy_in_r2scan_ev": 6.53, "correction_included_in_hse06_ev": 0.25, "bonds_of_the_added_Fe": "O at 1.80, O at 1.83, O at 1.84, O at 2.02 Å", "atoms_with_most_spin": [{"atom": "Fe110", "spin": 4.21}, {"atom": "O48", "spin": 0.23, "from_the_added_atom_angstrom": 1.8, "bonds": "Si at 1.60, Fe at 1.83 Å"}, {"atom": "O61", "spin": 0.21, "from_the_added_atom_angstrom": 1.8, "bonds": "Si at 1.59, Fe at 1.80 Å"}, {"atom": "O50", "spin": 0.18, "from_the_added_atom_angstrom": 1.8, "bonds": "Si at 1.59, Fe at 1.84 Å"}], "unpaired_electrons_tried_in_either_method": [1, 3, 5], "starts": {"HSE06": 1, "r²SCAN": 18}, "largest_force_ev_per_angstrom": 0.009, "relaxed_positions_of_atoms_that_moved_over_0.15_angstrom": {"N3": [8.9, 9.37, 2.52], "N5": [8.41, 7.84, 0.61], "N18": [10.1, 1.22, 3.52], "O21": [5.22, 10.4, 5.05], "O23": [4.69, 2.72, 2.76], "O26": [5.76, 7.9, 4.77], "O32": [10.61, 0.79, 0.87], "O40": [7.53, 8.7, 9.37], "O45": [4.85, 5.68, 4.09], "O46": [3.79, 8.57, 6.18], "O48": [5.41, 5.15, 1.14], "O49": [9.73, 3.37, 10.35], "O50": [7.01, 3.98, 3.24], "O52": [6.7, 7.21, 2.54], "O55": [2.81, 10.11, 7.98], "O56": [6.16, 7.02, 10.79], "O57": [4.13, 7.66, 2.45], "O59": [3.76, 0.25, 3.03], "O61": [7.94, 4.81, 0.48], "O62": [6.79, 9.26, 11.84], "O66": [6.31, 9.65, 2.9], "Si72": [5.27, 8.98, 5.82], "Si80": [9.52, -0.38, 3.99], "Si86": [5.99, 2.86, 3.72], "Si100": [7.34, 8.82, 1.93], "Si105": [5.3, 7.14, 3.44], "Fe110": [7.04, 5.3, 1.95]}}, {"charge": "−2", "unpaired_electrons": 4, "carriers": "on or beside the defect", "lowest_of_the_charges_tried_at_fermi_levels": "above 3.85 eV", "formation_energy_in_r2scan_ev": 10.01, "correction_included_in_hse06_ev": 1.18, "bonds_of_the_added_Fe": "O at 1.90, O at 1.90, O at 1.97, O at 2.17 Å", "atoms_with_most_spin": [{"atom": "Fe110", "spin": 3.67}], "unpaired_electrons_tried_in_either_method": [0, 2, 4], "starts": {"HSE06": 2, "r²SCAN": 15}, "largest_force_ev_per_angstrom": 0.02, "relaxed_positions_of_atoms_that_moved_over_0.15_angstrom": {"N2": [6.98, 2.31, 10.41], "N3": [8.88, 9.38, 2.51], "N5": [8.44, 7.83, 0.56], "N15": [11.16, 9.18, 0.58], "N17": [5.5, 4.81, 9.67], "N18": [10.1, 1.22, 3.49], "O21": [5.23, 10.39, 5.06], "O23": [4.74, 2.73, 2.75], "O25": [1.36, 0.4, 10.65], "O26": [5.73, 7.89, 4.69], "O31": [6.89, 5.67, 5.63], "O32": [10.54, 0.83, 0.82], "O33": [8.89, 2.63, 1.36], "O40": [7.56, 8.68, 9.34], "O42": [3.55, 6.46, 0.01], "O45": [4.85, 5.67, 4.1], "O46": [3.79, 8.56, 6.18], "O48": [5.35, 5.32, 1.27], "O49": [9.79, 3.32, 10.37], "O50": [7.08, 4.0, 3.38], "O52": [6.72, 7.29, 2.5], "O55": [2.79, 10.11, 7.97], "O56": [6.17, 7.02, 10.71], "O57": [4.1, 7.66, 2.44], "O58": [2.07, 6.16, 2.38], "O59": [3.77, 0.27, 3.05], "O61": [7.76, 4.79, 0.19], "O62": [6.8, 9.24, 11.81], "O66": [6.3, 9.73, 2.85], "Si80": [9.51, -0.38, 3.97], "Si86": [6.02, 2.9, 3.75], "Si100": [7.31, 8.82, 1.92], "Si105": [5.31, 7.08, 3.35], "Fe110": [7.2, 5.25, 1.95]}}], "notes_on_the_results": {"warnings": ["HSE06 often shares a hole between two O in silica, as at five of our six sites of Al there, where spin resonance finds it on one."]}}